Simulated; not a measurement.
{"formula": "CsAg5Cl8", "space_group": "P-1", "property": "Bader charges", "method": {"name": "r²SCAN+rVV10, with Bader's analysis of the density", "program": "our DFT code", "known_error": "In our tests on over 100 crystals, our DFT code's and VASP's mean charges of an element differed by 0.01 e in the median, and by about 0.3 e at most, in perchlorates, where our DFT code's match a calculation with all the electrons."}, "notes": ["Sites are numbered by element in the order of the structure's list, and are given only where an element's atoms differ by 0.05 e or more.", "A Bader charge is not an oxidation state: in a salt it's usually smaller, and in an alloy it also counts how the atoms share the space.", "Our own script averages the atoms' charges, and gives any maximum of the density on a bond between two like atoms of a non-metal or metalloid to those atoms.", "The remaining notes are on the crystal's structure and ground state.", "r²SCAN+rVV10 can choose the wrong magnetic order, or give one to a crystal that really has none."], "caution": "The crystal's structure or ground state is in some doubt; see the notes after the results.", "values": {"mean_charges_e": {"Cs": 0.88, "Ag": 0.71, "Cl": -0.56}, "charges_of_unlike_sites_e": {"Ag1": 0.75, "Ag2": 0.66, "Ag3": 0.75, "Cl1": -0.52, "Cl2": -0.54, "Cl3": -0.57, "Cl4": -0.59}, "mean_basin_volumes_Å3": {"Cs": 37.0, "Ag": 17.9, "Cl": 26.7}}, "structure": {"cell": {"a": 4.049, "b": 9.174, "c": 9.679, "alpha": 75.14, "beta": 77.9, "gamma": 85.89}, "sites": [["Cs", "1a", 0, 0, 0], ["Ag", "1e", 0.5, 0.5, 0], ["Ag", "2i", 0.1015, 0.4745, 0.6798], ["Ag", "2i", 0.2094, 0.8375, 0.5892], ["Cl", "2i", 0.1319, 0.673, 0.8451], ["Cl", "2i", 0.2918, 0.3354, 0.4778], ["Cl", "2i", 0.2936, -0.0011, 0.3281], ["Cl", "2i", 0.4542, 0.6803, 0.1587]], "relaxed_in": "r²SCAN+rVV10", "starting_structure": "a calculated one from the Alexandria database"}, "ground_state": {"method": "r²SCAN+rVV10", "program": "our DFT code", "energy_above_hull_meV_per_atom": 39, "magnetic_order": "antiferromagnetic"}, "notes_on_the_results": {"notes": ["The remaining notes are on the crystal's structure and ground state.", "In r²SCAN+rVV10, a gap as narrow as this crystal's is often half the real one, or less."]}, "run_times": {"this_property": ["Our DFT code, r²SCAN+rVV10 single point with Bader charges (14 atoms, 288 k-points, spin-polarised): 3.2 min on 16 vCPUs (Intel Xeon)."]}}